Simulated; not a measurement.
{"material": "amorphous SiO₂/largely crystalline HfO₂ with an oxide layer of 75% In and 25% Ta", "family": "dipole layers between amorphous silica and largely crystalline hafnia", "design": {"dopant": "Ta", "codopant": "In", "share": 75}, "added_cations_1e14_per_cm2": {"In": 5.44, "Ta": 1.81}, "method": "Learned potentials made this structure. NEP89 quenched the two films, and PET-MAD relaxed them, and then, with every mass set to 25 u, melted the middle of the stack at 5000 K, held it at 3200 K for 4.5 ps, cooled it to 1400 K in 9 ps and then to 100 K, and relaxed it. r²SCAN at 500 eV (PAW, Γ point, dipole correction) then relaxed it for up to 12 steps, towards 0.12 eV/Å. Atoms tagged 0 stayed where the potentials put them, and those tagged 2 moved as one body. The undoped stacks' and crystalline oxides' values were calculated beforehand in the DFT code, with the same PAW files. A threshold shift is the vacuum step of a blank, which is the same stack with a layer of HfO₂, less this stack's.", "check_against_measurements": "This method missed its check: for six elements, differences between mean shifts were 0.32 V off, where 0.25 was allowed and predicting no change gives 0.44. That supports a large change's direction, and not its size. The other quantities are unchecked. No measured shift was compared for In.", "limits": "There is no silicon channel, gate metal or fixed charge, and the layer was put at the interface by hand. The potentials have no explicit long-range electrostatics. PET-MAD's energies favour large dipoles more than r²SCAN's do, so it probably exaggerates differences between layers. The slab's free faces can set its gap. The melt's height is fixed by an assumed volume for each oxide, which the added thickness mostly repeats.", "note": "This is one small glass. Its step scatters from glass to glass by 0.6 to 1.2 V, depending on the layer, so only the mean of many is a prediction. A state's shares are as the DFT code divides it among the atoms, and another division would give other shares.", "zero_of_the_shifts": "The blank only adds HfO₂ to HfO₂, which should shift nothing, yet its vacuum step lies 0.26 ± 0.05 V from that of the stack with no layer, for an unknown cause. So the zero of these shifts is unsure by about that much, and those from the blank were mostly more negative than the measured ones. This layer's mean shift is negative from the blank and positive from the stack with no layer, so the calculation doesn't show which way it moves a threshold.", "threshold_shift_of_all_cells_V": {"mean": -0.159, "standard_error": 0.066, "cells": 127, "mean_from_the_stack_with_no_layer": 0.106}, "r2SCAN": {"vacuum_step_hafnia_less_silica_eV": 0.585, "slab_gap_eV": 2.303, "highest_filled_state_shares": {"O": 0.94, "Si": 0.0, "Hf": 0.04, "In": 0.02, "Ta": 0.0}, "lowest_empty_state_shares": {"O": 0.53, "Si": 0.47, "Hf": 0.0, "In": 0.0, "Ta": 0.0}, "threshold_shift_V": -1.133, "largest_force_left_eV_per_angstrom": 0.106, "dopants": {"In": {"effective_coordination_number": 4.76, "oxygen_bond_angstrom": 2.11, "share_of_its_oxygens_on_Si": 0.41, "share_of_its_oxygens_on_Hf": 0.7}, "Ta": {"effective_coordination_number": 4.38, "oxygen_bond_angstrom": 1.904, "share_of_its_oxygens_on_Si": 0.3, "share_of_its_oxygens_on_Hf": 0.5}}, "Si_O_Si_bridges": 39, "oxygens_on_one_Si": 17, "O_O_bonds": 0}, "structure_from_the_learned_potentials": {"cell_angstrom": [10.5, 10.5, 29.0], "elements": "O O Si Si O O O O O Si O O O Si Si Si O O Si O Si O O Si O Si O Si O O O O O O O Si Si O Si O Si Si Si O O O Si Si O Si O O O O Si O O Si O O O O O O Si O O O O O Si O Hf O O O O Hf Hf Hf O O O O O Hf O Hf O Hf O O O O Hf Hf O O Hf O O O Hf Hf Hf O O O O Hf O O Hf O O Hf Hf O O O O O O O O Hf O Hf O O O O Hf O O O Hf Hf O Hf O O Hf O In O O O In Ta O In O O O O O In O O In In O Ta O O", "tags": "0101110001010011111010110011101101100000001000010100000110111011010100112212122211112121211122221212111212221122211211221221111211121221222112121111111111111111111111", "positions_angstrom": [[4.548, 9.423, 6.152], [9.889, 3.537, 9.181], [1.286, 8.733, 8.761], [0.655, 2.57, 9.638], [4.076, 1.696, 13.126], [3.585, 0.789, 10.504], [8.358, 1.677, 8.323], [8.595, 7.397, 7.616], [8.01, 4.345, 7.428], [4.74, 6.356, 10.106], [7.079, 8.586, 5.663], [0.433, 1.464, 10.789], [4.397, 6.359, 8.539], [4.321, 5.8, 7.043], [2.732, 9.008, 16.74], [3.583, 0.528, 12.123], [8.663, 6.695, 10.166], [1.7, 2.496, 14.849], [7.111, 6.944, 14.025], [0.946, 1.65, 8.305], [9.442, 7.092, 8.907], [2.76, 8.645, 8.074], [5.948, 1.409, 9.559], [1.719, 4.013, 14.159], [8.089, 6.135, 5.437], [7.242, 4.876, 6.083], [9.597, 1.934, 13.38], [4.393, 1.914, 9.661], [2.896, 7.538, 13.634], [6.336, 0.711, 5.181], [4.789, 7.863, 10.605], [2.449, 3.996, 12.666], [6.229, 2.314, 7.22], [2.621, 4.966, 15.196], [3.514, 5.606, 10.893], [0.662, 1.818, 6.694], [0.393, 9.435, 6.087], [3.767, 2.085, 8.154], [6.037, 2.273, 5.622], [2.039, 2.406, 6.118], [8.977, 3.139, 7.892], [6.831, 1.205, 8.221], [0.778, 10.497, 11.403], [0.237, 0.528, 5.788], [6.647, 10.227, 7.6], [4.456, 2.57, 5.482], [3.451, 2.866, 6.737], [9.111, 0.382, 13.384], [1.895, 8.942, 5.645], [2.978, 4.092, 11.147], [9.952, 2.892, 6.609], [6.951, 3.549, 5.111], [3.434, 4.455, 7.019], [9.718, 8.455, 5.494], [8.378, 7.651, 6.029], [4.267, 3.23, 10.596], [1.778, 3.627, 10.122], [3.227, 8.516, 6.5], [7.537, 0.174, 13.055], [7.649, 8.267, 14.702], [9.998, 10.033, 12.277], [3.613, 6.975, 6.172], [7.336, 6.961, 12.384], [6.205, 5.66, 10.34], [6.135, 9.835, 6.102], [8.302, 4.573, 11.602], [0.512, 7.299, 8.938], [9.486, 0.104, 14.959], [0.296, 9.447, 7.7], [5.799, 5.492, 6.477], [7.563, 5.893, 11.194], [1.137, 9.437, 10.19], [1.446, 0.141, 22.36], [5.28, 8.895, 21.88], [5.673, 0.532, 15.388], [0.077, 0.145, 23.832], [10.472, 3.991, 16.752], [9.283, 1.891, 23.46], [1.445, 7.141, 22.358], [9.283, 8.889, 23.462], [2.408, 9.039, 18.393], [10.164, 5.656, 18.987], [2.25, 2.75, 17.768], [10.061, 8.525, 19.295], [5.326, 7.144, 23.838], [7.822, 1.903, 19.658], [8.137, 0.141, 23.888], [3.171, 5.398, 20.008], [2.557, 1.891, 22.076], [8.368, 5.187, 19.84], [4.124, 0.988, 17.876], [9.352, 3.306, 19.426], [0.078, 7.144, 23.833], [8.137, 3.642, 23.887], [4.03, 8.89, 23.463], [6.694, 7.141, 22.364], [4.254, 8.6, 16.311], [0.03, 5.397, 21.875], [3.312, 1.843, 19.47], [7.805, 1.891, 22.076], [9.802, 6.832, 16.623], [3.839, 0.15, 20.391], [3.626, 6.822, 15.281], [1.445, 3.641, 22.359], [3.753, 8.758, 20.006], [8.137, 7.14, 23.889], [5.326, 0.143, 23.837], [7.806, 5.392, 22.075], [6.947, 0.101, 20.312], [3.691, 4.199, 17.126], [7.808, 8.89, 22.076], [5.326, 3.643, 23.839], [4.029, 5.391, 23.465], [1.877, 3.656, 20.291], [4.231, 3.845, 19.102], [4.03, 1.89, 23.465], [0.654, 3.772, 18.608], [7.448, 7.104, 20.127], [0.031, 8.896, 21.876], [5.279, 5.396, 21.881], [5.402, 8.908, 18.799], [0.077, 3.642, 23.831], [2.885, 3.642, 23.887], [2.108, 5.42, 18.236], [10.418, 1.348, 17.354], [8.816, 5.094, 16.4], [4.538, 6.78, 19.717], [6.695, 0.14, 22.365], [4.834, 10.038, 12.537], [0.286, 9.17, 17.098], [7.011, 3.717, 20.284], [2.885, 0.141, 23.887], [10.212, 2.227, 15.498], [0.03, 1.896, 21.874], [2.559, 8.892, 22.072], [1.493, 0.816, 19.701], [9.282, 5.391, 23.461], [6.694, 3.642, 22.364], [5.279, 1.896, 21.881], [0.74, 7.24, 18.144], [9.255, 0.353, 19.555], [2.884, 7.141, 23.886], [8.104, 9.03, 19.661], [2.558, 5.392, 22.074], [9.068, 8.789, 16.03], [0.124, 4.293, 14.106], [5.474, 6.89, 14.119], [7.076, 1.593, 17.969], [3.364, 1.448, 15.857], [5.935, 1.076, 13.657], [7.549, 5.458, 17.964], [5.917, 10.474, 17.452], [2.043, 7.519, 16.429], [4.78, 5.891, 16.84], [2.259, 10.298, 15.923], [1.992, 7.161, 20.232], [7.68, 9.002, 17.676], [8.474, 3.759, 13.44], [2.076, 0.01, 12.38], [4.542, 3.056, 15.887], [4.492, 8.004, 12.566], [5.963, 6.971, 18.183], [7.849, 5.621, 14.636], [0.295, 10.455, 18.547], [6.626, 2.722, 13.451], [8.486, 3.229, 15.52]]}, "structure_after_r2SCAN": {"cell_angstrom": [10.5, 10.5, 29.0], "elements": "O O Si Si O O O O O Si O O O Si Si Si O O Si O Si O O Si O Si O Si O O O O O O O Si Si O Si O Si Si Si O O O Si Si O Si O O O O Si O O Si O O O O O O Si O O O O O Si O Hf O O O O Hf Hf Hf O O O O O Hf O Hf O Hf O O O O Hf Hf O O Hf O O O Hf Hf Hf O O O O Hf O O Hf O O Hf Hf O O O O O O O O Hf O Hf O O O O Hf O O O Hf Hf O Hf O O Hf O In O O O In Ta O In O O O O O In O O In In O Ta O O", "tags": "0101110001010011111010110011101101100000001000010100000110111011010100112212122211112121211122221212111212221122211211221221111211121221222112121111111111111111111111", "positions_angstrom": [[4.548, 9.423, 6.152], [9.905, 3.534, 9.162], [1.286, 8.733, 8.761], [0.66, 2.569, 9.639], [4.105, 1.671, 13.028], [3.568, 0.744, 10.461], [8.358, 1.677, 8.323], [8.595, 7.397, 7.616], [8.01, 4.345, 7.428], [4.81, 6.278, 10.09], [7.079, 8.586, 5.663], [0.428, 1.454, 10.775], [4.397, 6.359, 8.539], [4.321, 5.8, 7.043], [2.731, 8.822, 16.566], [3.576, 0.477, 12.086], [8.692, 6.466, 10.085], [1.683, 2.355, 14.727], [7.198, 6.748, 13.92], [0.946, 1.65, 8.305], [9.454, 7.022, 8.889], [2.76, 8.645, 8.074], [5.945, 1.389, 9.551], [1.714, 3.895, 14.097], [8.089, 6.135, 5.437], [7.242, 4.876, 6.083], [9.625, 1.78, 13.306], [4.388, 1.88, 9.657], [2.977, 7.331, 13.5], [6.336, 0.711, 5.181], [4.984, 7.763, 10.609], [2.464, 3.918, 12.614], [6.229, 2.314, 7.22], [2.666, 4.784, 15.135], [3.554, 5.571, 10.865], [0.662, 1.818, 6.694], [0.393, 9.435, 6.087], [3.767, 2.085, 8.154], [6.037, 2.273, 5.622], [2.039, 2.406, 6.118], [8.977, 3.139, 7.892], [6.831, 1.205, 8.221], [0.759, 10.482, 11.391], [0.237, 0.528, 5.788], [6.647, 10.227, 7.6], [4.456, 2.57, 5.482], [3.451, 2.866, 6.737], [9.061, 0.255, 13.31], [1.895, 8.942, 5.645], [2.998, 4.068, 11.118], [9.952, 2.892, 6.609], [6.951, 3.549, 5.111], [3.434, 4.455, 7.019], [9.718, 8.455, 5.494], [8.378, 7.651, 6.029], [4.278, 3.197, 10.572], [1.8, 3.619, 10.077], [3.227, 8.516, 6.5], [7.492, 0.109, 12.95], [7.798, 8.093, 14.491], [9.962, 9.942, 12.181], [3.613, 6.975, 6.172], [7.394, 6.694, 12.284], [6.228, 5.473, 10.217], [6.135, 9.835, 6.102], [8.284, 4.29, 11.463], [0.512, 7.299, 8.938], [9.451, -0.066, 14.871], [0.296, 9.447, 7.7], [5.799, 5.492, 6.477], [7.59, 5.643, 11.086], [1.154, 9.45, 10.169], [1.453, -0.092, 22.185], [5.288, 8.663, 21.706], [5.718, 0.346, 15.302], [0.084, -0.088, 23.658], [10.581, 3.774, 16.599], [9.29, 1.658, 23.285], [1.452, 6.908, 22.184], [9.29, 8.657, 23.288], [2.417, 8.881, 18.23], [10.221, 5.403, 18.792], [2.355, 2.526, 17.615], [10.156, 8.283, 19.118], [5.333, 6.911, 23.664], [7.928, 1.658, 19.517], [8.144, -0.092, 23.713], [3.255, 5.179, 19.876], [2.564, 1.658, 21.901], [8.438, 4.938, 19.71], [4.199, 0.797, 17.799], [9.429, 3.078, 19.275], [0.085, 6.911, 23.658], [8.144, 3.409, 23.712], [4.037, 8.657, 23.289], [6.701, 6.909, 22.19], [4.253, 8.424, 16.13], [0.037, 5.164, 21.7], [3.38, 1.625, 19.404], [7.812, 1.659, 21.902], [9.867, 6.634, 16.471], [3.884, -0.08, 20.289], [3.691, 6.627, 15.162], [1.452, 3.409, 22.184], [3.781, 8.546, 19.836], [8.144, 6.908, 23.714], [5.333, -0.09, 23.662], [7.813, 5.16, 21.901], [7.011, -0.144, 20.13], [3.808, 4.019, 17.003], [7.815, 8.658, 21.902], [5.333, 3.41, 23.664], [4.036, 5.158, 23.29], [1.953, 3.414, 20.129], [4.313, 3.637, 18.975], [4.037, 1.657, 23.291], [0.739, 3.526, 18.45], [7.496, 6.871, 19.982], [0.038, 8.663, 21.701], [5.286, 5.163, 21.706], [5.368, 8.708, 18.611], [0.084, 3.41, 23.656], [2.892, 3.409, 23.712], [2.197, 5.186, 18.087], [10.521, 1.142, 17.273], [8.912, 4.881, 16.314], [4.601, 6.569, 19.56], [6.702, -0.092, 22.19], [4.808, 9.978, 12.481], [0.354, 8.973, 16.916], [7.081, 3.469, 20.111], [2.892, -0.092, 23.712], [10.246, 1.989, 15.428], [0.037, 1.663, 21.699], [2.566, 8.659, 21.898], [1.558, 0.6, 19.583], [9.289, 5.158, 23.286], [6.701, 3.409, 22.19], [5.286, 1.664, 21.706], [0.816, 6.983, 17.983], [9.353, 0.092, 19.439], [2.891, 6.908, 23.711], [8.224, 8.791, 19.575], [2.565, 5.159, 21.9], [9.102, 8.588, 15.936], [0.144, 4.256, 13.968], [5.567, 6.743, 14.048], [7.235, 1.335, 17.807], [3.324, 1.305, 15.861], [5.926, 1.053, 13.63], [7.622, 5.244, 17.845], [5.976, 10.276, 17.35], [2.09, 7.305, 16.293], [4.876, 5.713, 16.698], [2.288, 10.118, 15.733], [2.041, 6.93, 20.055], [7.716, 8.697, 17.597], [8.568, 3.629, 13.368], [2.056, 0.002, 12.362], [4.601, 2.846, 15.735], [4.606, 7.949, 12.558], [6.068, 6.797, 18.053], [7.909, 5.437, 14.571], [0.397, 10.192, 18.424], [6.682, 2.672, 13.46], [8.558, 3.029, 15.444]]}, "run_times": ["melt and quench of 2 cells with the learned potential PET-MAD, 64 runs (166 atoms): 2,047 to 6,101 s each on 4 vCPUs (AMD EPYC, Intel Xeon).", "r²SCAN relaxation, 128 runs (166 atoms): 127 to 1,337 s each on 16 vCPUs (AMD EPYC, Intel Xeon).", "HSE06 single point, 4 runs (166 atoms): 655 to 1,292 s each on 16 vCPUs (AMD EPYC, Intel Xeon)."]}